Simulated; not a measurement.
{"formula": "LiRa2Fe2N3", "space_group": "C2/c", "property": "magnetocrystalline anisotropy and orbital moments", "method": {"name": "r²SCAN with spin–orbit coupling, by second variation with a local stand-in for r²SCAN's exchange–correlation kernel in the spins' response", "program": "dft", "known_error": "On insulators with first-row d³ or high-spin d⁵ ions in our tests, it missed the measured anisotropy by up to 0.35 meV per magnetic atom."}, "notes": ["Orbital moments are means over a site's atoms, within atomic spheres, in second variation, and positive where parallel to the atom's spin.", "With so heavy an element, second variation can be a third off a self-consistent result.", "The finest k-mesh has 512 points, with 162 empty bands and a smearing of 0.05 eV.", "The anisotropy is for 0 K, and includes the dipolar energy. We haven't tested the orbital moments against measurements.", "An element's sites are numbered as they come in the structure.", "The remaining notes are on the crystal's structure and ground state.", "Nearly all the compounds of Ra from which the hull is built are copies of like elements' compounds, so a missing competing phase is likelier than usual.", "r²SCAN can choose the wrong magnetic order, or give one to a crystal that really has none."], "caution": "Some of these results are doubtful; see the notes after them.", "values": {"anisotropy_constant_MJ_per_m3": 0.08, "anisotropy_energy_meV_per_magnetic_atom": 0.037, "easy_axis": "[1 0 −0.36]", "hard_axis": "[0.38 0 1]", "direction_is_clear_of_the_known_error": false, "orbital_moments_μB": {"spins along [1 0 −0.36]": {"Fe": 0.041}, "spins along b": {"Fe": 0.042}}}, "structure": {"cell": {"a": 7.048, "b": 11.995, "c": 6.912, "beta": 92.13}, "sites": [["Li", "4e", 0, 0.1865, 0.25], ["Ra", "8f", 0.2469, 0.0715, 0.902], ["Fe", "8f", 0.1372, 0.2936, 0.6058], ["N", "4e", 0, 0.6048, 0.25], ["N", "8f", 0.135, 0.148, 0.4951]], "relaxed_in": "r²SCAN", "starting_structure": "a guess, made by putting other elements into another crystal's structure, with its cell estimated from like compounds, by learned potentials and a fit to DFT's volumes"}, "ground_state": {"method": "r²SCAN", "program": "dft", "energy_above_hull_meV_per_atom": 0, "magnetic_order": "antiferromagnetic"}, "notes_on_the_results": {"notes": ["In the calculated order, spins are opposed in all of the Fe–Fe pairs at 2.44 Å and in all at 2.83 Å. The real crystal's pattern can be another.", "Spin–orbit coupling is added to the collinear state by second variation. In r²SCAN the spin moments within atomic spheres are Fe ±2.54, N2 ±0.04 μB. Without spin–orbit coupling, and on a rough k-mesh, the gap is about 0.8 eV.", "The easiest direction comes out as [1 0 −0.36]. Spins along b cost 0.0366 meV per magnetic atom more, and along [0.38 0 1], the hardest, 0.3796. The barrier between the first two is K = 0.080 MJ/m³, to within about 0.021 from the k-points and their smearing. K is less than semilocal functionals usually miss by in an insulator, so which direction is easier isn't settled.", "In meV per magnetic atom, the energy along b less that along [1 0 −0.36] is made of +0.073 from spin–orbit coupling in second variation and −0.037 from the dipolar fields of every atom's moment, an anion's too (without a sample's shape). Half the change in each element's spin–orbit energy is Li +0.000, Ra +0.018, Fe +0.068, N −0.006. That splits what two elements cause together equally between them, and would add up to the first part if second order were exact.", "The remaining notes are on the crystal's structure and ground state.", "Without a U, the gap in r²SCAN of a compound with moments on an open d shell can be several times too narrow."]}, "run_times": {"this_property": ["r²SCAN single point with force-theorem magnetic anisotropy, 2 runs (16 atoms, 4×4×4 k-mesh, spin-polarised): 2.0 min and 9.4 min (8×8×8 k-mesh for the non-self-consistent bands) on 16 vCPUs (Intel Xeon).", "pymatgen, Ewald sums of magnetic dipoles: 1 s on 4 vCPUs (AMD EPYC).", "Together these used 3.0 vCPU-hours."]}}